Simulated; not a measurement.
{"formula": "CaPd2P2", "space_group": "I4/mmm", "property": "orbital make-up of the electronic states", "method": {"name": "r²SCAN, with Löwdin's projections of the states", "program": "our DFT code", "known_error": "In our tests on 61 crystals, our DFT code and VASP agreed within 0.05 eV on a centre and 1 point on a share nine times in ten, but another choice of orbitals often changes a share by 10 to 60% of itself, and typically moves a centre by 0.1 eV, or by 0.3 for an early metal's d and 0.7 for a metal's p."}, "notes": ["Our DFT code projects the states on free atoms' orbitals, made orthogonal by Löwdin's method, and our own script averages over energy, so counts and shares are approximate.", "A shell's centre is the mean energy of the middle 80% of its filled states, over all its element's atoms, and its marks are the means around their 10% and 90% points. Its count includes its share of the bonds, so a formally empty shell has one too.", "Energies are from the Fermi level, and states are counted down to −12 eV, or −17 for P 3p. A shell may have gaps between its marks, so its centre is a mean and needn't be a level. Weight in a distant band can pull a mark far out, and the centre too.", "Densities of states are of both spins, and are converged to about 5%, except beside narrow peaks and in dips. Those at the Fermi level are averaged over about 0.1 eV, so beside a steep edge they take in its tail.", "The rest of the states lies in shells that aren't named, such as most elements' outer s, or in no orbital, as between the atoms. Most metals' empty p shells aren't projected on, so their neighbours' counts and shares take in part of that weight.", "The empty d shell of Ca is projected on for the shares, and not for the counts.", "The d shell of Ca is wide enough to take in part of the neighbours' states, so its weight at the Fermi level can be too high."], "caution": "The crystal's structure or ground state is in some doubt; see the notes after the results.", "values": {"filled_shells": {"Pd 4d": {"electrons_per_atom": 9.3, "centre_eV": -3.66, "lower_mark_eV": -5.8, "upper_mark_eV": -1.5}, "P 3p": {"electrons_per_atom": 3.9, "centre_eV": -4.63, "lower_mark_eV": -7.6, "upper_mark_eV": -0.9}}, "states_at_the_fermi_level_per_eV_per_atom": 0.35, "mean_states_per_eV_per_atom_in_ranges_from_the_fermi_level": {"−1.5 to 0 eV": 0.52, "−0.3 to 0 eV": 0.38, "0 to 0.3 eV": 0.34, "0 to 1.5 eV": 0.23}, "shares_at_the_fermi_level_percent": {"P 3p": 39, "Pd 4d": 37, "Ca 3d": 12, "the rest": 13}, "states_at_the_fermi_level_per_eV_per_atom_of_its_element": {"Ca 3d": 0.21, "Pd 4d": 0.32, "P 3p": 0.34}}, "structure": {"cell": {"a": 4.143, "c": 9.705}, "sites": [["Ca", "2a", 0, 0, 0], ["Pd", "4d", 0, 0.5, 0.25], ["P", "4e", 0, 0, 0.3884]], "relaxed_in": "r²SCAN", "starting_structure": "a calculated one from the Materials Project"}, "ground_state": {"method": "r²SCAN", "program": "our DFT code", "energy_above_hull_meV_per_atom": 0, "magnetic_order": "none"}, "notes_on_the_results": {"notes": ["Within 1.5 eV of the Fermi level the density of states, per eV and atom and averaged over about 0.1 eV, is highest (0.87) at −1.20 eV. It stays above half of that from −1.43 to −0.98 eV. Within 1.5 eV of the Fermi level it is lowest (0.17) at the upper end of that range.", "The remaining notes are on the crystal's structure and ground state.", "Learned potentials relaxed some other structures of this formula and put them higher, and DFT didn't calculate them, so one may still be lower."]}, "run_times": {"this_property": ["Our DFT code, r²SCAN single point with density of states, 2 runs (5 atoms, 9×9×9 k-mesh, 17×17×17 k-mesh for the density of states): 16 to 27 s each on 4 vCPUs.", "Of these, the runs added for the analysis of the shells used 1.8 vCPU-minutes.", "Of these, the runs added for the analysis of the Fermi level used 64 vCPU-seconds."]}}